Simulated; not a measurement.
{"formula": "Ba4InTaO8", "space_group": "Cmmm", "property": "phonon spectrum", "method": {"name": "harmonic phonons by finite displacements in r²SCAN", "program": "The DFT code for the forces and phonopy 4.13 for the interpolation, with our own scripts for the force constants and sums", "known_error": "In our tests of r²SCAN on insulators without moments, the highest optical frequency at Γ, without any longitudinal shift, was typically 1.3% from the measured one (91 crystals) and the entropy at 298 K 1.2% (62), with nine in ten within about 6 and 4%, but one soft polar mode was 30% too low."}, "notes": ["The force constants are from frozen waves at 6 distinct wavevectors, on a superlattice that is at least 11 Å across.", "The LO–TO splitting is from Born charges and ε∞ found by perturbation theory with r²SCAN.", "The sums over the modes are given whether or not the crystal survives to each temperature, and leave out anharmonicity and thermal expansion.", "An instability between the calculated wavevectors could be missed, as could a weak one to a uniform strain.", "The Debye temperature is that of a Debye spectrum with the same mean frequency, and can lie far from the usual one, which rests on the sound waves.", "The dispersion's lines are in the reciprocal axes of the conventional cell, and run from Γ up to the wave that doubles the primitive cell. A point with * is interpolated, which is least sure for the lowest branches, and can make a real mode imaginary. At ζ = 0 the longitudinal modes have their shift for that direction.", "Wavevectors q are in the reciprocal axes of the conventional cell. After ≡ comes the shortest equivalent one.", "The values leave out spin–orbit coupling.", "The remaining notes are on the crystal's structure and ground state.", "In a wide-gap oxide of Ti, V, Nb, Ta, Mo or W, the gap in r²SCAN is typically 0 to 15% below the measured edge of absorption, by our tests."], "structure": {"cell": {"a": 5.885, "b": 13.358, "c": 5.899}, "sites": [["Ba", "4i", 0, 0.3533, 0], ["Ba", "4j", 0, 0.1458, 0.5], ["In", "2a", 0, 0, 0], ["Ta", "2c", 0.5, 0, 0.5], ["O", "4i", 0, 0.1609, 0], ["O", "4j", 0, 0.3485, 0.5], ["O", "8o", 0.2612, 0, 0.2639]], "relaxed_in": "r²SCAN", "starting_structure": "a calculated one, made by putting other elements into a structure from the Materials Project or the Crystallography Open Database and relaxing it with the learned potential PET-OMat"}, "values": {"has_imaginary_modes": false, "highest_frequency_cm-1": 790, "optical_frequencies_at_gamma_cm-1": [63, 80, 81, 88, 90, 91, 101, 112, 116, 117, 124, 137, 143, 153, 166, 167, 176, 177, 193, 199, 212, 218, 238, 244, 266, 294, 304, 315, 369, 371, 400, 446, 451, 476, 548, 571, 572, 582, 790], "frequencies_at_zone_boundary_cm-1": {"q = (1, 0, 0) ≡ (0, 1, 0)": [48, 48, 66, 67, 77, 80, 86, 94, 100, 107, 110, 113, 118, 124, 132, 137, 143, 166, 167, 174, 194, 201, 202, 202, 203, 242, 245, 264, 295, 301, 369, 371, 403, 411, 454, 461, 535, 571, 573, 582, 597, 790], "q = (0, 0, 1/2)": [60, 65, 65, 71, 81, 85, 87, 87, 99, 103, 120, 123, 133, 139, 147, 149, 165, 179, 179, 179, 184, 203, 206, 218, 224, 262, 278, 286, 297, 318, 365, 374, 381, 414, 453, 453, 475, 524, 529, 617, 693, 781], "q = (1/2, 1/2, 0)": [62, 69, 70, 71, 80, 85, 89, 98, 98, 110, 122, 125, 135, 140, 143, 146, 153, 161, 169, 181, 192, 201, 209, 223, 228, 263, 271, 282, 294, 327, 365, 379, 387, 412, 431, 478, 486, 518, 524, 619, 692, 781], "q = (1, 0, 1/2) ≡ (0, 1, 1/2)": [64, 70, 76, 82, 84, 85, 90, 97, 107, 114, 123, 123, 134, 137, 141, 141, 150, 158, 161, 173, 192, 197, 201, 232, 236, 256, 260, 280, 293, 329, 363, 384, 390, 409, 437, 479, 482, 524, 527, 617, 685, 781], "q = (1/2, 1/2, 1/2)": [69, 71, 71, 84, 85, 87, 95, 97, 101, 102, 113, 114, 128, 128, 152, 154, 155, 171, 204, 204, 207, 215, 235, 235, 244, 250, 254, 281, 298, 352, 377, 381, 389, 403, 446, 471, 481, 515, 567, 574, 695, 772]}, "dispersion_cm-1": {"(ζ, 0, 0)": {"ζ = 0": [0, 0, 0, 63, 81, 81, 88, 90, 91, 101, 116, 117, 124, 134, 137, 143, 153, 166, 175, 176, 177, 199, 212, 218, 218, 244, 266, 277, 304, 315, 369, 371, 400, 402, 446, 451, 476, 548, 571, 582, 664, 790], "ζ = 1/2*": [64, 64, 71, 74, 82, 83, 88, 96, 97, 114, 118, 125, 137, 139, 140, 148, 150, 167, 170, 184, 188, 197, 210, 220, 231, 260, 274, 282, 294, 343, 362, 365, 395, 401, 448, 465, 481, 518, 527, 619, 692, 781], "ζ = 1": [48, 48, 66, 67, 77, 80, 86, 94, 100, 107, 110, 113, 118, 124, 132, 137, 143, 166, 167, 174, 194, 201, 202, 202, 203, 242, 245, 264, 295, 301, 369, 371, 403, 411, 454, 461, 535, 571, 573, 582, 597, 790]}, "(0, ζ, 0)": {"ζ = 0": [0, 0, 0, 63, 80, 81, 88, 90, 91, 101, 112, 116, 117, 124, 137, 153, 164, 166, 167, 177, 181, 193, 199, 212, 218, 238, 244, 266, 294, 304, 369, 371, 400, 416, 451, 455, 548, 571, 572, 582, 598, 790], "ζ = 1/2*": [30, 30, 63, 67, 74, 82, 86, 87, 88, 108, 111, 111, 117, 137, 137, 138, 144, 158, 178, 180, 184, 196, 198, 208, 212, 242, 244, 265, 297, 300, 370, 370, 403, 415, 443, 465, 540, 571, 572, 582, 598, 790], "ζ = 1": [48, 48, 66, 67, 77, 80, 86, 94, 100, 107, 110, 113, 118, 124, 132, 137, 143, 166, 167, 174, 194, 201, 202, 202, 203, 242, 245, 264, 295, 301, 369, 371, 403, 411, 454, 461, 535, 571, 573, 582, 597, 790]}, "(0, 0, ζ)": {"ζ = 0": [0, 0, 0, 63, 80, 81, 90, 91, 93, 101, 112, 117, 124, 134, 137, 143, 153, 166, 167, 176, 190, 193, 212, 218, 219, 238, 266, 289, 294, 315, 369, 371, 400, 400, 446, 451, 476, 548, 572, 582, 662, 790], "ζ = 1/4*": [35, 40, 68, 74, 76, 84, 86, 91, 95, 96, 121, 121, 126, 128, 144, 158, 165, 165, 165, 182, 193, 197, 200, 217, 234, 238, 284, 287, 289, 315, 368, 371, 387, 411, 450, 452, 475, 537, 541, 606, 678, 786], "ζ = 1/2": [60, 65, 65, 71, 81, 85, 87, 87, 99, 103, 120, 123, 133, 139, 147, 149, 165, 179, 179, 179, 184, 203, 206, 218, 224, 262, 278, 286, 297, 318, 365, 374, 381, 414, 453, 453, 475, 524, 529, 617, 693, 781]}}, "density_of_states": {"bin_width_cm-1": 40, "percent_of_modes": [0, 10, 17, 13, 10, 9, 5, 5, 2, 6, 3, 5, 3, 3, 2, 1, 1, 2, 0, 2]}, "mean_frequency_cm-1": 258, "mean_frequency_by_element_cm-1": {"Ba": 104, "In": 184, "Ta": 181, "O": 354}, "debye_temperature_of_the_mean_frequency_K": 495, "widest_gap_cm-1": 74, "branch_groups": [{"branches": 34, "range_cm-1": [0, 416], "kinetic_energy_percent": {"O": 48, "Ba": 35}}, {"branches": 7, "range_cm-1": [431, 698], "kinetic_energy_percent": {"O": 97}}, {"branches": 1, "range_cm-1": [772, 790], "kinetic_energy_percent": {"O": 99}}], "zero_point_energy_meV_per_atom": 48.0, "vibrational_free_energy_meV_per_atom": {"50 K": 48, "100 K": 45, "200 K": 29, "298 K": 5, "600 K": -109, "1000 K": -317}, "vibrational_entropy_J_per_K_mol_atoms": {"50 K": 2.8, "100 K": 9.0, "200 K": 19.7, "298 K": 27.7, "600 K": 43.6, "1000 K": 56.0}, "isochoric_heat_capacity_J_per_K_mol_atoms": {"50 K": 5.8, "100 K": 12.2, "200 K": 18.5, "298 K": 21.3, "600 K": 23.8, "1000 K": 24.5}, "isochoric_specific_heat_at_298_K_J_per_g_K": 0.306, "mean_on_site_force_constant_N_per_m": {"Ba": 103, "In": 273, "Ta": 482, "O": 148}, "rms_displacement_along_one_axis_at_298_K_Å": {"Ba": 0.085, "In": 0.062, "Ta": 0.06, "O": 0.101}, "rms_displacement_along_one_axis_at_0_K_Å": {"Ba": 0.037, "In": 0.031, "Ta": 0.027, "O": 0.063}, "rms_displacement_by_axis_at_298_K_Å": {"Ba": {"a": 0.089, "b": 0.074, "c": 0.091}, "In": {"a": 0.06, "b": 0.067, "c": 0.06}, "Ta": {"a": 0.056, "b": 0.067, "c": 0.057}, "O": {"a": 0.103, "b": 0.094, "c": 0.105}}}, "ground_state": {"method": "r²SCAN", "program": "dft", "energy_above_hull_meV_per_atom": 0, "magnetic_order": "none"}, "notes_on_the_results": {"notes": ["The optical frequencies at Γ are without the shift of the longitudinal modes, which takes none above the highest.", "The zone's boundary is listed only where a wave doubles the cell. The softest mode there has 50% of its kinetic energy on Ba, 23% on Ta, 15% on In and 13% on O, and moves the atoms mostly along c."]}, "run_times": {"this_property": ["r²SCAN single point, 17 runs (14 atoms, 48 k-points): 15 to 24 s each on 4 vCPUs (AMD EPYC), summing to 5.8 min.", "r²SCAN single point, 48 runs (28 atoms, 24 k-points): 10 to 24 s each on 16 vCPUs, summing to 11 min.", "r²SCAN DFPT permittivity and Born charges with their ground state (14 atoms, 36 k-points, further k-points of its own for the field's response): 14 s on 16 vCPUs (AMD EPYC).", "phonopy, phonon spectrum and thermal properties from given force constants (14 atoms): 3 s on 4 vCPUs (AMD EPYC).", "phonopy, phonon density of states from given force constants (14 atoms): 2 s on 4 vCPUs (AMD EPYC).", "phonopy, phonon dispersion from given force constants (14 atoms): 1 s on 4 vCPUs (AMD EPYC).", "Together these used 3.5 vCPU-hours."]}}